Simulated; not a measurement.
{"formula": "CuReO4", "space_group": "I4_1cd", "property": "point defect", "of": {"defect": "O vacancy", "site": ["O", "16b", 0.0214, 0.3706, 0.1671]}, "method": {"name": "r²SCAN supercell at one k-point, searched from several starting structures in PBEsol, corrected for its size, and set against HSE06's band edges", "program": "VASP 6.6.1, with our DFT code for the band edges and the permittivity, and pydefect 0.10.1 for the correction", "known_error": "Seven anion vacancies' levels were 0.6 eV from measured ones on average; formation energies were 0.5 eV off for Schottky and Frenkel pairs, nearly all in halides, and a like calculation of neutral oxygen vacancies was 0.8 eV off."}, "notes": ["The band edges are HSE06's, by our DFT code, 2.7 eV apart. Aligned by the mean electrostatic potential, HSE06's valence-band top lies 0.80 eV below r²SCAN's, and its conduction-band bottom 0.22 eV above r²SCAN's, whose gap is 1.63 eV with the supercell's settings. These values leave out spin–orbit coupling, which narrows the ground state's gap by 0.08 eV. Unless it is said below, a deep level stays put while those edges move, so its depth changes by that edge's shift.", "The remaining notes are on the crystal's structure and ground state.", "r²SCAN binds monovalent Cu in oxides too weakly against divalent Cu and the metal, by about 0.1 eV for each Cu atom in our test against measurement. So it makes Cu₂O unstable against CuO and Cu, though the real one is stable.", "r²SCAN puts Cu's and Ag's filled d levels too high, so such a compound's gap is typically 0.8 to 1.5 eV too narrow, and can close."], "caution": "Some of these results are doubtful; see the notes after them.", "structure": {"cell": {"a": 13.77, "c": 7.533}, "sites": [["Cu", "16b", 0.1118, 0.1557, 0], ["Re", "16b", 0.1034, 0.3576, 0.6977], ["O", "16b", 0.0214, 0.3706, 0.1671], ["O", "16b", 0.0354, 0.1492, 0.5381], ["O", "16b", 0.1268, 0.2622, 0.8425], ["O", "16b", 0.1579, 0.3365, 0.4915]], "relaxed_in": "r²SCAN", "starting_structure": "a calculated one from the Materials Project"}, "values": {"stable_charges": null, "transition_levels": null, "formation_energy_with_fermi_level_at_valence_band_top_eV": null, "formation_energy_with_fermi_level_in_mid_gap_eV": null}, "ground_state": {"method": "r²SCAN", "program": "our DFT code", "energy_above_hull_meV_per_atom": 1, "magnetic_order": "none"}, "notes_on_the_results": {"notes": ["Charges from +2 to −2 were calculated, in a supercell of 96 atoms whose images lie 10.4 Å apart. There, at one mean-value k-point, away from Γ, VASP relaxed 13 defect structures with PBEsol, and then, with r²SCAN, the best at each charge that the defect held. A relaxation stops, often at its first step in the second functional, once it is predicted to gain under 4 meV more in the first or 8 meV in the second, and that gain is counted. One that runs out of steps may have up to 50 meV left. The size correction (after Kumagai and Oba) uses a static permittivity of 7.1 to 7.3 by axis. Of three sites it is on the one that is lowest at a charge of +2, by 0.29 and 0.67 eV in PBEsol. Its other charges were started only there, and on another site its levels may differ. Of the four sites that O has, only three were calculated.", "The defect's levels aren't settled, since at a charge of +1 and −2 a run didn't finish or didn't settle.", "The study goes on without counting those runs of the defect, so none of the numbers below is settled. That leaves no calculated state at a charge of +1 and −2, though one there may be stable. It may lie far lower, so any formation energy below may be far too high, and any charge beyond those that were calculated is a guess. As the Fermi level rises through the gap, the defect's charge goes from 0 to −1. (0/−1) lies 2.40 eV above the valence-band top and 0.26 eV below the conduction-band bottom.", "At a charge of 0, its nearest Re (at first 1.74 Å away) moves about 0.45 Å inwards, and its nearest Cu (at first 1.97 Å away) moves about 0.7 Å inwards. At a charge of −1, with one unpaired electron and 39% of the atoms' spin on one Re, its nearest Re (at first 1.74 Å away) moves about 0.45 Å inwards, and its nearest Cu (at first 1.97 Å away) moves about 0.75 Å inwards.", "Formation energy, not settled: 1.92 eV with the Fermi level in mid-gap (1.92 eV at the valence-band top and 1.66 eV at the conduction-band bottom), under the conditions of growth that favour the defect most, with a chemical potential, counted from the element at 0 K, of −1.54 eV for O, in equilibrium with elemental Cu and solid CuO from the Materials Project. Under the conditions that favour it least, it costs 0.19 eV more.", "At a charge of −1 the defect can capture a hole from the valence-band top, which frees 2.40 eV. Its luminescence isn't settled, since its levels aren't, so these numbers are only for information. The atoms then move, by 1.6 amu^½ Å in mass-weighted distance, and give 0.13 eV to phonons, so the emission peaks at 2.27 eV. Of that relaxation, 0.05 eV is the correction for the cell's size, mostly for the ions' polarisation beyond it. The motion and its forces are only those within the cell. They relax too little within the cell for the phonons' energy to be told from noise, but by a classical estimate the band is 0.19 eV wide at half its height at 300 K. As it came, that energy is 73 meV, for a Huang–Rhys factor of 1.7, which is only for information. The two states' parabolas cross 10.2 eV up, which is the classical barrier to capture without light. Any error in HSE06's gap passes into these energies.", "At a charge of +1 and −2 at least one starting structure didn't settle, or rearranged the whole cell, and is left out.", "Another form of this crystal is 4 meV per atom lower, so this one may be unstable to a distortion that this supercell can't hold."]}, "run_times": {"this_property": ["Our DFT code, HSE06 single point with band energies (48 atoms, 3×3×3 k-mesh, bands at 1 k-point): 8.0 min on 32 vCPUs (Intel Xeon).", "Our DFT code, r²SCAN single point with band energies (48 atoms, 45 k-points, bands at 4 k-points): 12 s on 16 vCPUs (AMD EPYC).", "Our DFT code, r²SCAN DFPT Γ-point phonons, permittivity and Born charges with their ground state (48 atoms, 24 k-points, further k-points of its own for the field's response): 2.8 min on 16 vCPUs (AMD EPYC).", "pydefect, finite-size charge corrections, 10 runs: 2 to 3 s each on 4 vCPUs (AMD EPYC), summing to 23 s.", "Its runs, timed or not, include those on the perfect crystal, and any on an element, but not those behind its hull of competing phases."]}}